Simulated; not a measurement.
{"formula": "Li2AgIrF8", "space_group": "Cmmm", "property": "Bader charges", "method": {"name": "r²SCAN, with Bader's analysis of the density", "program": "our DFT code", "known_error": "In our tests on over 100 crystals, our DFT code's and VASP's mean charges of an element differed by 0.01 e in the median, and by about 0.3 e at most, in perchlorates, where our DFT code's match a calculation with all the electrons."}, "notes": ["Sites are numbered by element in the order of the structure's list, and are given only where an element's atoms differ by 0.05 e or more.", "A Bader charge is not an oxidation state: in a salt it's usually smaller, and in an alloy it also counts how the atoms share the space.", "Our own script averages the atoms' charges, and gives any maximum of the density on a bond between two like atoms of a non-metal or metalloid to those atoms.", "The values leave out spin–orbit coupling.", "The remaining notes are on the crystal's structure and ground state.", "The magnetic orders were compared without spin–orbit coupling, which is strong on Ir, and can change which is lowest.", "r²SCAN can choose the wrong magnetic order, or give one to a crystal that really has none."], "caution": "The crystal's structure or ground state is in some doubt; see the notes after the results.", "structure": {"cell": {"a": 6.483, "b": 6.563, "c": 6.818}, "sites": [["Li", "4k", 0, 0, 0.2238], ["Ag", "2b", 0.5, 0, 0], ["Ir", "2c", 0.5, 0, 0.5], ["F", "4i", 0, 0.1885, 0], ["F", "4j", 0, 0.2084, 0.5], ["F", "8o", 0.2995, 0, 0.2878]], "relaxed_in": "r²SCAN", "starting_structure": "a calculated one from the Alexandria database"}, "values": {"mean_charges_e": {"Li": 0.93, "Ag": 1.22, "Ir": 2.23, "F": -0.66}, "charges_of_unlike_sites_e": {"F1": -0.74, "F2": -0.63, "F3": -0.64}, "mean_basin_volumes_Å3": {"Li": 3.2, "Ag": 15.8, "Ir": 11.8, "F": 13.9}}, "ground_state": {"method": "r²SCAN", "program": "our DFT code", "energy_above_hull_meV_per_atom": 26, "magnetic_order": "antiferromagnetic"}, "notes_on_the_results": {"notes": ["The remaining notes are on the crystal's structure and ground state.", "Without a U, the gap in r²SCAN of a compound with moments on an open d shell can be several times too narrow."]}, "run_times": {"this_property": ["Our DFT code, r²SCAN single point with Bader charges (24 atoms, 320 k-points, spin-polarised): 28 s on 16 vCPUs (AMD EPYC)."]}}